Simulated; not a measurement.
{"formula": "In8As7P", "space_group": "F-43m", "property": "point defect", "of": {"defect": "interstitial P"}, "method": {"name": "r²SCAN+rVV10 supercell at one k-point, searched from several starting structures in PBEsol, corrected for its size, and set against HSE06's band edges", "program": "VASP 6.6.1, with our DFT code for the band edges and the permittivity, and pydefect 0.10.1 for the correction", "known_error": "This sort of defect wasn't checked systematically, but donors' levels deeper than 0.1 eV were 0.4 eV from measured ones on average, and anion vacancies' 0.6 eV; formation energies were 0.5 eV off for Schottky and Frenkel pairs, nearly all in halides, and a like calculation of neutral oxygen vacancies was 0.8 eV off."}, "notes": ["Charges from +1 to −3 were calculated, in a supercell of 64 atoms whose images lie 12.1 Å apart. There, at one mean-value k-point, away from Γ, VASP relaxed 17 defect structures with PBEsol, and then, with r²SCAN+rVV10, the best at each charge that the defect held. A relaxation stops, often at its first step in the second functional, once it is predicted to gain under 4 meV more in the first or 8 meV in the second, and that gain is counted. One that runs out of steps may have up to 50 meV left. The size correction (after Kumagai and Oba) uses a static permittivity of 14.5, from our DFT code's perturbation theory with r²SCAN. That functional gives this crystal a direct gap of only 0.26 eV, so the permittivity is a rough one, from a coarse k-mesh that avoids the points of high symmetry.", "Each charge's spin was chosen in PBEsol, at a k-point that splits degenerate levels, so a higher one may be the true one. Only its likeliest places were calculated, so a lower one may have been missed. Only the nearest neighbours are listed, so longer bonds may be left out."], "caution": "Some of these results are doubtful; see the notes after them.", "structure": {"cell": {"a": 12.114}, "sites": [["In", "16e", 0.1251, 0.1251, 0.1251], ["In", "16e", 0.6228, 0.6228, 0.6228], ["As", "4a", 0, 0, 0], ["As", "24g", 0.5004, 0.25, 0.25], ["P", "4b", 0.5, 0.5, 0.5]], "relaxed_in": "r²SCAN+rVV10", "starting_structure": "an ordered model of a disordered alloy, made by putting other elements into a structure from the Materials Project or the Crystallography Open Database and relaxing it with the learned potential PET-OMat"}, "values": {"host_band_gap_eV": 0.53, "stable_charges": [1, 0], "transition_levels": [{"charges": "+1/0", "above_valence_band_eV": 0.32, "below_conduction_band_eV": 0.22}], "formation_energy_with_fermi_level_at_valence_band_top_eV": {"+1": 2.21, "0": 2.53, "-1": 3.44}, "formation_energy_with_fermi_level_in_mid_gap_eV": 2.48, "growth_for_these_energies": {"favours_the_defect": "most", "chemical_potentials_from_elements_at_0_K_eV": {"P": 0.0}, "in_equilibrium_with": ["elemental P"]}, "opposite_growth": {"chemical_potentials_from_elements_at_0_K_eV": {"P": -0.7}, "in_equilibrium_with": ["elemental In", "solid InAs from the Materials Project"], "adds_to_formation_energy_eV": 0.71}, "unpaired_electrons": {"+1": 0, "0": 1}, "capture_of_a_carrier": {"charge_before": 0, "captures": "hole", "zero_phonon_line_eV": 0.32, "relaxation_energy_eV": 0.31, "mean_phonon_energy_meV": null, "huang_rhys_factor": null, "classical_barrier_to_nonradiative_capture_eV": null, "emission_peak_if_radiative_eV": null, "emission_width_at_300_K_eV": null}}, "ground_state": {"method": "r²SCAN+rVV10", "program": "our DFT code", "energy_above_hull_meV_per_atom": 2, "magnetic_order": "none"}, "notes_on_the_results": {"notes": ["Aligned by the mean electrostatic potential, HSE06's valence-band top lies 0.15 eV below r²SCAN+rVV10's, and its conduction-band bottom 0.15 eV above r²SCAN+rVV10's, whose gap is 0.23 eV with the supercell's settings. Unless it is said below, a deep level stays put while those edges move, so its depth changes by that edge's shift.", "No negative state was found to be stable in the gap (though the crossing (0/−1) lies only 0.39 eV inside the conduction band).", "At a charge of 0, with one unpaired electron and 69% of the atoms' spin on two P, it has 1 P at 2.17 Å and 1 In at 2.50 Å, and one P atom has moved 1.2 Å away from it. At a charge of +1, it has 3 As at 2.43 to 2.48 Å and 3 In at 2.77 to 2.82 Å.", "These energies put the crystal 2 meV per atom above its competing phases of other formulas, which is within the functional's error, so it is taken as level with them, which narrows the chemical potentials' range or fixes them.", "At a charge of 0 the defect can capture a hole from the valence-band top, which frees 0.32 eV. The atoms then rearrange, by 45.5 amu^½ Å in mass-weighted distance, and give 0.31 eV to phonons, so the emission peaks at 0.01 eV. Of that relaxation, 0.04 eV is the correction for the cell's size, mostly for the ions' polarisation beyond it. The motion and its forces are only those within the cell. An atom moves by 1.5 Å or more, so that distance is too long if a like site lies nearer. By the forces that set off that motion, the phonons' mean energy is 23 meV, and so the Huang–Rhys factor is 13. That makes the band 0.20 eV wide at half its height in the cold, and 0.31 eV at 300 K. The two states' parabolas cross 0.00 eV up, which is the classical barrier to capture without light. Any error in HSE06's gap passes into these energies. One pair of parabolas doesn't describe so long a move, so the phonons' energy, the Huang–Rhys factor and the barrier can't be trusted. By these energies so much of what the capture frees goes to phonons that it would hardly give light, so its peak and width are only for information. In our tests in GaN, this method's emission peaks were 0.15 to 0.9 eV too low.", "With the Fermi level at the valence-band top, the formation energy is 8.47 eV at a charge of −3. By these runs that charge is never stable, and in a larger cell the defect may not keep it.", "The remaining notes are on the crystal's structure and ground state.", "In r²SCAN+rVV10, a gap as narrow as this crystal's is often half the real one, or less."]}, "run_times": {"this_property": ["Our DFT code, r²SCAN single point, 2 runs (16 atoms): 9 s (3×3×3 k-mesh) and 18 s (5×5×5 k-mesh) on 4 vCPUs (AMD EPYC).", "Our DFT code, r²SCAN single point with band energies (16 atoms, 4×4×4 k-mesh, bands at 32 k-points): 14 s on 16 vCPUs (AMD EPYC).", "Our DFT code, r²SCAN single point with band energies, 3 runs (16 atoms, 4×4×4 k-mesh): from 13 s (bands at 2 k-points) to 17 s (bands at 4 k-points) on 4 vCPUs (AMD EPYC), summing to 45 s.", "Our DFT code, HSE06 single point (16 atoms, 4×4×4 k-mesh): 1.7 min on 16 vCPUs (AMD EPYC).", "Our DFT code, HSE06 single point with band energies (16 atoms, 4×4×4 k-mesh, bands at 2 k-points): 2.8 min on 16 vCPUs (AMD EPYC).", "Our DFT code, r²SCAN DFPT permittivity and Born charges with their ground state (16 atoms, 3×3×3 k-mesh): 91 s on 16 vCPUs (AMD EPYC).", "Our DFT code, r²SCAN DFPT Γ-point phonons with their ground state (16 atoms, 3×3×3 k-mesh): 12 min on 16 vCPUs (AMD EPYC).", "pydefect, finite-size charge corrections, 20 runs: 2 to 3 s each on 4 vCPUs, summing to 42 s.", "Its runs, timed or not, include those on the perfect crystal, and any on an element, but not those behind its hull of competing phases."]}}